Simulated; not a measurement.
{"formula": "Nb4SiSe8", "space_group": "R3m", "property": "band gap and magnetic moments under pressure", "method": {"name": "r²SCAN, from cells of slightly less and more volume with the shape and atoms relaxed, at 0 K", "program": "dft", "known_error": "In our tests of r²SCAN on nine mostly stiff crystals without moments, the gap's dE/d ln V was on average 1.0 eV from the measured one and its dE/dP 7 meV per GPa, though a soft crystal's error per GPa can be many times that, and those tests say nothing of a magnet's slopes."}, "notes": ["The remaining notes are on the crystal's structure and ground state.", "r²SCAN can choose the wrong magnetic order, or give one to a crystal that really has none."], "caution": "The crystal's structure or ground state is in some doubt; see the notes after the results.", "structure": {"cell": {"a": 7.468, "c": 17.825}, "sites": [["Nb", "3a", 0, 0, 0], ["Nb", "9b", 0.1397, 0.8603, 0.8764], ["Si", "3a", 0, 0, 0.4119], ["Se", "3a", 0, 0, 0.2792], ["Se", "3a", 0, 0, 0.776], ["Se", "9b", 0.1496, 0.8504, 0.6163], ["Se", "9b", 0.1591, 0.8409, 0.116]], "relaxed_in": "r²SCAN", "starting_structure": "a guess, made by putting other elements into a structure that a learned potential had relaxed, and scaling its cell"}, "values": {"gap_slope_with_pressure_meV_per_GPa": -25.1, "gap_slope_with_log_volume_eV": 1.76, "least_direct_gap_slope_with_log_volume_eV": 1.68, "log_moment_slope_with_log_volume": 1.01, "hydrostatic_bulk_modulus_GPa": 69.9}, "ground_state": {"method": "r²SCAN", "program": "dft", "energy_above_hull_meV_per_atom": 62, "band_gap_eV": 0.35, "magnetic_order": "antiferromagnetic"}, "notes_on_the_results": {"notes": ["With 1% less and more volume (steps of 0.01 in ln V), and the shape and atoms relaxed, in the same magnetic order, the pressure changes by +0.72 and −0.68 GPa, which is a bulk modulus of 69.9 GPa. Each 1% of volume changes a by 0.33% and c by 0.35%.", "The r²SCAN gap changes by −18 meV when squeezed and by +17 meV when stretched, so dE/d ln V is 1.76 eV and dE/dP is −25.1 meV per GPa.", "The least direct gap changes by −17 meV when squeezed and by +17 meV when stretched, so its dE/d ln V is 1.68 eV and its dE/dP is −24.0 meV per GPa.", "The integral of the spin density's size, which is 0.19 μB per atom, changes by −1.02% when squeezed and by +0.99% when stretched, so d ln m/d ln V is 1.01.", "The remaining notes are on the crystal's structure and ground state.", "The crystal's relaxation began in space group F-43m with 13 atoms in the primitive cell, and didn't keep that symmetry.", "Without a U, the gap in r²SCAN of a compound with moments on an open d shell can be several times too narrow."]}, "run_times": {"this_property": ["r²SCAN relaxation in a fixed cell, 5 runs (26 atoms, 108 k-points, spin-polarised): from 32 s (1 step) to 78 s (5 steps) on 16 vCPUs (AMD EPYC), summing to 5.2 min.", "r²SCAN single point with band energies, 3 runs (26 atoms, 108 k-points, bands at 9 k-points, spin-polarised): 26 to 27 s each on 16 vCPUs (AMD EPYC), summing to 80 s.", "Together these used 1.7 vCPU-hours."]}}